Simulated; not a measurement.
{"formula": "CaY2Te4", "space_group": "Cmcm", "property": "refractive index and optical absorption", "method": {"name": "r²SCAN+rVV10 by independent particles, moved to HSE06's gap, without excitons, local fields, phonons or spin–orbit coupling", "program": "dft", "known_error": "In our tests on 54 crystals with direct gaps over 1.2 eV, it missed the refractive index measured below the gap by 3% on average, while Abbe numbers were about a quarter too high, and absorption near the edge was often only half the measured."}, "notes": ["If p, d or f levels of Te form a band edge, spin–orbit coupling mixes them, which can brighten a weak or forbidden transition, though not one that parity forbids, and can shrink the spread between polarisations.", "The onsets share the error of HSE06's gap. In our tests on 150 semiconductors to which it gave 1 to 4 eV, HSE06 missed the measured gap by 0.3 eV on average, and was up to about 1 eV too narrow in ionic ones.", "Coordinates of k are in the reciprocal axes of the conventional cell.", "The remaining notes are on the crystal's structure and ground state.", "Without spin–orbit coupling, a narrow gap in r²SCAN+rVV10 of a compound of Sb, Te, Hg or Tl can be too wide as well as too narrow.", "With spin–orbit coupling a gap in r²SCAN+rVV10 is usually too narrow, so it needn't be nearer the real one than the gap without."], "caution": "Some of these results are doubtful; see the notes after them.", "values": {"refractive_index_at_long_wavelengths": 2.81, "electronic_permittivity": 7.91, "refractive_index_at_589_nm": 3.2, "refractive_index_at_589_nm_by_polarisation": {"along a": 3.29, "along b": 3.17, "along c": 3.15}, "birefringence_at_long_wavelengths": 0.062, "birefringence_at_589_nm": 0.139, "abbe_number": null, "onset_of_direct_absorption_at_1_per_μm_eV": 1.78, "onset_above_band_gap_eV": 0.78, "onset_of_direct_absorption_at_10_per_μm_eV": 2.46, "direct_absorption_at_589_nm_per_μm": 3.0, "efficiency_of_an_ideal_solar_cell_0.5_μm_thick_by_direct_absorption_percent": 13.4}, "structure": {"cell": {"a": 4.323, "b": 14.258, "c": 15.008}, "sites": [["Ca", "4c", 0, 0.1148, 0.25], ["Y", "8f", 0, 0.3653, 0.0699], ["Te", "4a", 0, 0, 0], ["Te", "4c", 0, 0.4572, 0.25], ["Te", "8f", 0, 0.276, 0.6194]], "relaxed_in": "r²SCAN+rVV10", "starting_structure": "a calculated one from the Alexandria database"}, "ground_state": {"method": "r²SCAN+rVV10", "program": "dft", "energy_above_hull_meV_per_atom": 37, "magnetic_order": "none"}, "notes_on_the_results": {"notes": ["Every transition is moved up by 0.35 eV, which makes the least direct gap 1.51 eV, as in HSE06. The band gap in HSE06 is 1.00 eV, and without phonons nothing is absorbed between the two.", "The transition across r²SCAN+rVV10's least direct gap, at a point near k = (0, 0.56, 0), is weak: its Kane energy 2|p|²/m is 0.02 eV, as a mean over polarisations (0.00 along a, 0.00 along b and 0.05 along c). The first transition at that point whose mean Kane energy is 1 eV or more lies 0.95 eV higher.", "Some polarisation reaches 1 per μm at 1.75 eV, and at 2.25 eV all of them do, a spread of 0.51 eV. By axis, it is first reached at 1.78 eV along a, 1.75 eV along b and 2.25 eV along c.", "Up to 9 eV, the mean ε₂, smoothed by 0.1 eV, has peaks of 12 at 3.4 eV and 9.2 at 5.5 eV.", "Light of 589 nm lies above the direct gap, so the index there is the real part of a complex one, which we haven't tested and which can change fast with the wavelength. The mean index rises by 0.2605 from 656 to 486 nm, for an Abbe number of 8.5, which doesn't count, since the crystal absorbs at or near those wavelengths.", "Sunlight (AM1.5G) offers 48.2 mA/cm² above the band gap of 1.00 eV, of which a film 500 nm thick on a mirror, with no reflection at its front, absorbs 21.1 by direct transitions. With only the radiative loss of a perfect absorber with that gap, a film's efficiency would be 13.4%. With so indirect a gap a real film also absorbs with a phonon's help, as silicon does, and could be far more efficient.", "Spin–orbit coupling, which is left out, narrows the least direct gap by 0.17 eV, and may move the onsets by as much. The absorption at 589 nm could then be much stronger.", "The remaining notes are on the crystal's structure and ground state.", "Another structure of this formula, one from the Materials Project in space group P2/m, lies 24 meV per atom below the crystal."]}, "run_times": {"this_property": ["HSE06 single point with band energies (14 atoms, 40 k-points, bands at 3 k-points): 28 s on 32 vCPUs (Intel Xeon).", "r²SCAN+rVV10 single point with independent-particle optics (14 atoms, 80 k-points, 40-point k-mesh for the optics, 206 bands, k·p interpolation between the k-points): 5.2 min on 4 vCPUs (Intel Xeon).", "r²SCAN+rVV10 single point with independent-particle optics (14 atoms, 80 k-points, 1 k-point for the optics, 54 empty bands): 2.0 min on 4 vCPUs (Intel Xeon).", "Together these used 43 vCPU-minutes."]}}